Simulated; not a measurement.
{"formula": "KCaCu2Cl6", "space_group": "P-1", "property": "Bader charges", "method": {"name": "r²SCAN+U+rVV10 (U = 3 eV on Cu), with Bader's analysis of the density", "program": "our DFT code", "known_error": "In our tests on over 100 crystals, our DFT code's and VASP's mean charges of an element differed by 0.01 e in the median, and by about 0.3 e at most, in perchlorates, where our DFT code's match a calculation with all the electrons."}, "notes": ["A Bader charge is not an oxidation state: in a salt it's usually smaller, and in an alloy it also counts how the atoms share the space.", "Our own script averages the atoms' charges, and gives any maximum of the density on a bond between two like atoms of a non-metal or metalloid to those atoms.", "Electrons between the atoms, as in an electride, count as an atom's unless the density has a maximum there.", "The remaining notes are on the crystal's structure and ground state.", "r²SCAN+U+rVV10 can choose the wrong magnetic order, or give one to a crystal that really has none."], "caution": "The crystal's structure or ground state is in some doubt; see the notes after the results.", "values": {"mean_charges_e": {"K": 0.87, "Ca": 1.6, "Cu": 0.82, "Cl": -0.68}, "mean_basin_volumes_Å3": {"K": 21.0, "Ca": 13.0, "Cu": 16.8, "Cl": 34.1}}, "structure": {"cell": {"a": 6.554, "b": 6.884, "c": 7.664, "alpha": 91.24, "beta": 114.39, "gamma": 116.25}, "sites": [["K", "1a", 0, 0, 0], ["Ca", "1g", 0, 0.5, 0.5], ["Cu", "2i", 0.4925, 0.2283, 0.7006], ["Cl", "2i", 0.1891, 0.2666, 0.7335], ["Cl", "2i", 0.1932, 0.4437, 0.264], ["Cl", "2i", 0.4497, 0.8949, 0.7119]], "relaxed_in": "r²SCAN+U+rVV10 (U = 3 eV on Cu)", "starting_structure": "a calculated one from the Alexandria database"}, "ground_state": {"method": "r²SCAN+U+rVV10", "program": "our DFT code", "energy_above_hull_meV_per_atom": 94, "magnetic_order": "ferromagnetic", "kind_of_order_is_decided_in_this_method": false}, "notes_on_the_results": {"notes": ["The remaining notes are on the crystal's structure and ground state.", "The magnetic order is undecided, since the lowest states are too close to rank with confidence.", "The crystal comes out as a metal with its U, which suits insulators: a U favours moments, and an order of charges or orbitals that would open a gap can be missed."]}, "run_times": {"this_property": ["Our DFT code, r²SCAN+U+rVV10 single point with Bader charges (10 atoms, 336 k-points, spin-polarised): 90 s on 16 vCPUs (Intel Xeon)."]}}